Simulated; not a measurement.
{"formula": "Sc2Sb", "space_group": "P4/nmm", "property": "a calculation that gave no result", "of": {"calculation": "magnetocrystalline anisotropy", "settings": {"functional": "r2SCAN", "self-consistent": false}}, "method": {"name": "magnetocrystalline anisotropy, for the crystal as relaxed in r²SCAN", "program": "dft"}, "notes": ["The remaining notes are on the crystal's structure and ground state.", "r²SCAN can give a metal moments that are too large, or that the real one lacks, and can choose the wrong order."], "caution": "The crystal's structure or ground state is in some doubt; see the notes after the results.", "structure": {"origin_choice": 2, "cell": {"a": 4.219, "c": 7.834}, "sites": [["Sc", "2a", 0.75, 0.25, 0], ["Sc", "2c", 0.25, 0.25, 0.3447], ["Sb", "2c", 0.25, 0.25, 0.72]], "relaxed_in": "r²SCAN", "starting_structure": "a measured one from the Crystallography Open Database"}, "ground_state": {"method": "r²SCAN", "program": "dft", "energy_above_hull_meV_per_atom": 0, "magnetic_order": "ferromagnetic", "kind_of_order_is_decided_in_this_method": false}, "notes_on_the_results": {"notes": ["The anisotropy is not settled, since the spins' response to spin–orbit coupling could not be solved.", "The remaining notes are on the crystal's structure and ground state.", "The magnetic order is undecided, since the lowest states are too close to rank with confidence."]}, "run_times": {"this_calculation": ["r²SCAN single point with force-theorem magnetic anisotropy, stopped by an error (6 atoms, 405 k-points, spin-polarised): 16 s on 16 vCPUs (Intel Xeon)."]}}